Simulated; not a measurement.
{"formula": "RbK4AuP2", "space_group": "P6_3/mmc", "property": "electric field gradients and quadrupole couplings", "method": {"name": "r²SCAN+rVV10", "program": "dft", "known_error": "These runs use's own PAW data, which differ from the ground state's."}, "notes": ["The gradients are for atoms at rest. Vzz is the tensor's principal value of largest size. A coupling is the size of eQVzz/h, for the isotope's tabulated quadrupole moment Q (Stone, IAEA, INDC(NDS)-0833, 2021). A site's number counts its element's sites in the structure's order.", "Spin–orbit coupling is left out, which can move the gradients at and beside Au. In our tests it moved some heavy elements' by next to nothing, and Bi's in Bi₂Se₃ by over half."], "caution": "The crystal's structure or ground state is in some doubt; see the notes after the results.", "structure": {"cell": {"a": 5.661, "c": 18.643}, "sites": [["Rb", "2c", "1/3", "2/3", 0.25], ["K", "4e", 0, 0, 0.1443], ["K", "4f", "1/3", "2/3", 0.0485], ["Au", "2d", "1/3", "2/3", 0.75], ["P", "4f", "1/3", "2/3", 0.6217]], "relaxed_in": "r²SCAN+rVV10", "starting_structure": "a calculated one, made by putting other elements into a structure from the Materials Project or the Crystallography Open Database and relaxing it with the learned potential PET-OMat"}, "values": {"sites": {"Rb": {"Vzz_1e21_V_per_m2": 4.66, "asymmetry": 0.0, "isotope": "87Rb", "quadrupole_coupling_size_MHz": 15.0, "highest_NQR_line_MHz": 7.51}, "K1": {"Vzz_1e21_V_per_m2": 4.19, "asymmetry": 0.0, "isotope": "39K", "quadrupole_coupling_size_MHz": 6.12, "highest_NQR_line_MHz": 3.06}, "K2": {"Vzz_1e21_V_per_m2": -0.5, "asymmetry": 0.0, "isotope": "39K", "quadrupole_coupling_size_MHz": 0.727, "highest_NQR_line_MHz": 0.363}, "Au": {"Vzz_1e21_V_per_m2": -65.1, "asymmetry": 0.0, "Vzz_axis": "along c (towards a neighbouring P)", "isotope": "197Au", "quadrupole_coupling_size_MHz": 861, "highest_NQR_line_MHz": 430}, "P": {"Vzz_1e21_V_per_m2": 2.66, "asymmetry": 0.0}}}, "ground_state": {"method": "r²SCAN+rVV10", "program": "dft", "energy_above_hull_meV_per_atom": 0, "magnetic_order": "none"}, "notes_on_the_results": {"notes": ["By Löwdin's projections in the DFT code, Au's d orbitals hold 9.71 electrons, and dxy + dx²−y² − (dxz + dyz)/2 − dz² is +0.21, with z along the axis of Vzz. These counts move charge from anions to cations, so they compare only between sites with like neighbours, and to about 0.03 electron. A positive imbalance makes Vzz more positive, but uneven p orbitals, which aren't counted, often outweigh it.", "The gradient at Au is less sure than the known error says. Those of linear gold(I) were 11 to 38% too small, and those of square-planar gold(III) up to 1.9 mm/s off, most of all where the measured one is near zero.", "The remaining notes are on the crystal's structure and ground state.", "At its size, the gap in r²SCAN+rVV10 is typically 20 to 40% too narrow, by our tests, and can be under half the real one."]}, "run_times": {"this_property": ["r²SCAN+rVV10 single point with electric field gradients (16 atoms, 98 k-points): 28 s on 4 vCPUs (Intel Xeon).", "r²SCAN+rVV10 single point (16 atoms, 98 k-points): 50 s on 4 vCPUs (Intel Xeon).", "Together these used 5.2 vCPU-minutes."]}}